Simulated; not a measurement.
{"molecule": "PCl", "what": "The cross section and rate for the ionisation of phosphorus monochloride by electrons, with its polarisability, in the gas", "formula": "ClP", "about": "Each species is calculated as one molecule in vacuum, in its lowest form found. Molecules are chosen to fill series, and some have never been made.", "series": ["The ions of MCl, in the gas", "The ions of PX, in the gas", "The ions of POₙCl, in the gas", "The ions of PHₙCl, in the gas", "The ions of PFₙCl, in the gas", "The ions of PClₙ, in the gas", "The ions of PClBrₙ, in the gas"], "method": {"structure": "The lowest form found of the neutral, a triplet, from starts that the learned potential OrbMol-v2 proposed. It was relaxed in ωB97X-D3(BJ), in PySCF.", "cross_section": "The binary-encounter-Bethe (BEB) model of Kim and Rudd (Phys. Rev. A 50, 3954), a formula with no fitted constant, on the binding and kinetic energies of Hartree–Fock orbitals from PySCF 2.15.1. Those are in def2-TZVP. The level with the largest share (94%) of the orbital that ωB97X-D3(BJ)'s ion lacks is moved to ωB97M-V's vertical ionisation energy, as is any that lies above that, and the others keep Hartree–Fock's energies, which are often too deep. The rates depend strongly on those levels, so they're rougher than the peak. It's the total over all the ions that a collision gives, but leaves out excitation followed by autoionisation. Orbitals of like energies are listed together. Atoms beyond Ne have that basis uncontracted, and SBKJC core potentials, after Huo and Kim (Chem. Phys. Lett. 319, 576). Ionisation from those cores is left out.", "on_G₀W₀'s_levels": "The same sum, on ωB97X-D3(BJ)'s orbitals in that basis, with their binding energies from PySCF's G₀W₀ (density-fitted, by analytic continuation), and with no level moved. Each estimates a band of the photoelectron spectrum, without spin–orbit coupling, though beyond about 20 eV a real band often breaks up into satellites. Levels that DFT puts deeper than 40 eV only keep DFT's energies, and are marked so. A level's make-up is Löwdin's, in the free atoms' orbitals. Each spin has levels of its own, which only roughly stand for the ion's multiplets.", "dipole_and_polarisability": "ωB97M-V without its VV10 term, in PySCF, with all electrons in x2c-TZVPPall and diffuse functions. The polarisability is the electronic part alone, from the dipole in small static fields."}, "checks_against_measurements": ["On 13 measured peak cross sections of main-group molecules (etchants, CO2 and halides of Si, Ga, Ge and Sn), BEB on Hartree–Fock's levels is off by a mean of 1.54 Å² (20.6%), and it misses the limits that were set beforehand (20% in values, 50% in their differences, and 85% of those with the right sign). Its mean signed error is -9.8%, and its largest is 3.71 Å². Its differences between related molecules are 38% off, and 10 of the 11 that are clearly not zero have the right sign. On those 13, BEB on G₀W₀'s levels is off by 22.7%, and misses the limits too. On 7 more (alcohols, oxides of nitrogen and C2H2), which are too few to judge, the two are off by 12.5% and 20.6%, or 16.1% and 19.5% with a rough value for SiMe4.", "The rates, and the cross sections away from the peak, aren't checked.", "On 240 measured photoelectron bands up to 20 eV, of 50 small closed-shell molecules with no metal (matched in order), G₀W₀ is off by a mean of 0.24 eV (1.6%) and at most 1.0 eV, which passes the limit of 3% that was set beforehand. On 58 measured first bands of closed shells, many with heavy atoms, G₀W₀ is off by a mean of 0.15 eV (1.3%) and at most 0.5 eV, which passes the limit of 3% that was set beforehand. Radicals' aren't checked.", "On 16 measured polarisabilities (of hydrides, halides, three metallocenes and OsO4), ωB97M-V is off by a mean of 0.31 Å³ (3.6%), which passes the limit of 6% that was set beforehand, as do its trends. It had no case like this one, so this counts as unchecked."], "vertical_ionisation_energy_eV": {"ωB97M-V": 9.18, "PBE0-D3(BJ)": 9.41, "r²SCAN-D4": 9.42, "B2GP-PLYP-D3(BJ)": 9.28, "CCSD(T)": 9.3}, "Hartree–Fock_orbitals_[binding_eV,kinetic_eV,electrons]": [[10.0, 19.4, 2, "moved to the ionisation energy"], [12.8, 17.9, 1], [13.2, 21.9, 2], [14.3, 20.6, 3], [18.6, 15.8, 1], [22.3, 13.4, 1], [30.4, 13.9, 1], [31.0, 13.4, 1]], "BEB_cross_section_Å²": {"10 eV": 0.175, "12 eV": 0.609, "15 eV": 1.47, "20 eV": 3.19, "30 eV": 5.31, "50 eV": 6.74, "70 eV": 6.84, "100 eV": 6.4, "200 eV": 4.78, "500 eV": 2.67, "1000 eV": 1.59}, "its_peak": {"eV": 62, "Å²": 6.87}, "BEB_rate_coefficient_for_Maxwellian_electrons_m³_per_s": {"kT = 2 eV": {"value": 3e-16, "with_the_methods'_highest_and_lowest_ionisation_energies": [2.6e-16, 3e-16]}, "kT = 3 eV": {"value": 2.1e-15, "with_the_methods'_highest_and_lowest_ionisation_energies": [1.9e-15, 2.1e-15]}, "kT = 5 eV": {"value": 1.2e-14, "with_the_methods'_highest_and_lowest_ionisation_energies": [1.1e-14, 1.2e-14]}, "kT = 10 eV": {"value": 5.5e-14, "with_the_methods'_highest_and_lowest_ionisation_energies": [5.4e-14, 5.5e-14]}}, "on_G₀W₀'s_levels": {"G₀W₀_levels_[binding_eV,kinetic_eV,electrons,make-up]": [[9.5, 19.1, 2, "78% P 3p, 21% Cl 3p"], [12.8, 19.2, 1, "39% Cl 3p, 30% P 3s"], [12.8, 21.7, 2, "90% Cl 3p"], [13.6, 20.8, 3, "70% Cl 3p, 22% P 3p"], [17.9, 15.0, 1, "54% P 3s, 34% Cl 3p"], [19.4, 13.7, 1, "65% P 3s, 20% Cl 3p"], [26.4, 13.7, 2, "78% Cl 3s"]], "BEB_cross_section_Å²": {"10 eV": 0.107, "12 eV": 0.516, "15 eV": 1.5, "20 eV": 3.3, "30 eV": 5.59, "50 eV": 7.1, "70 eV": 7.18, "100 eV": 6.7, "200 eV": 4.99, "500 eV": 2.78, "1000 eV": 1.65}, "its_peak": {"eV": 62, "Å²": 7.22}, "BEB_rate_coefficient_for_Maxwellian_electrons_m³_per_s": {"kT = 2 eV": 2.7e-16, "kT = 3 eV": 2e-15, "kT = 5 eV": 1.2e-14, "kT = 10 eV": 5.7e-14}, "agreement": "Its first level, at 9.46 eV, is 3% above ωB97M-V's vertical ionisation energy without its spin–orbit shift. Its peak is 5% above that on Hartree–Fock's levels, and its rate at kT = 3 eV is 3% below theirs."}, "in_ωB97M-V": {"dipole_moment_D": 0.52, "mean_polarisability_Å³": 6.07}, "atoms_in_ωB97X-D3(BJ)_Å": "P 0.000 0.000 0.000; Cl -1.811 -0.755 0.438", "run_times": ["ωB97X-D3(BJ) relaxations of a neutral species, with its vibrations, and its single points in four functionals and with spin–orbit coupling, and its ions at that structure, its Hartree–Fock orbitals and its dipole in small fields, in PySCF (2 atoms): 87 s on 4 vCPUs (AMD EPYC).", "ωB97X-D3(BJ) single points of a neutral and its cation, with the neutral's Hartree–Fock orbitals and G0W0 levels, in PySCF (2 atoms): 15 s on 4 vCPUs (AMD EPYC)."]}